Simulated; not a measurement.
{"step": "(CH3)2NNH2* → N(CH3)2* + NH2*", "covered_by": "CO*, 10 in the cell, or 9.8 a nm²", "face": "Ru(0001)", "about": "Part of a network of reactions for the thermal atomic layer deposition of Ru on itself. The slab was cut from the crystal at rev-vdW-DF2's lattice (a = 2.711, c = 4.276 Å), and is 6.4 Å thick, with its lowest 50% of atoms held. In rev-vdW-DF2's tests of this slab with Cl, CO and an adatom, a finer k-mesh than the energies' moved an energy of adsorption by up to 0.01 eV (0.5%), a wider cell (where the site was the same) by 0.01 eV (0.6%), and more held layers by 0.07 eV (3.3%), where the percentages are of those energies' mean size.", "method": "Plane-wave PAW DFT in our DFT code. rev-vdW-DF2 made the structures and vibrations, from starts that learned potentials proposed, and r²SCAN+rVV10, optB88-vdW and RPBE are single points on those structures. optB88-vdW is close kin to rev-vdW-DF2, so their agreement shows little. RPBE has no dispersion, so it binds large fragments too weakly, to the slab and to each other. A star marks what is adsorbed. Energies are electronic, with no zero-point energy unless they say so. PET-MAD ran with D3 dispersion. The slab is Ru64, with its lowest 32 atoms held, in a cell of 1.02 nm² by 25 Å, with a dipole correction. Its k-mesh is 2×2 shifted for structures and 3×3 shifted for energies, which are extrapolated from a Gaussian smearing of 0.2 eV. Each energy had a search for lower electronic states. rev-vdW-DF2's also tested for a magnet, and the other methods have spin only where it found one. In a bond or a structure the slab's atoms are marked (s) and the layer's (l), and z is from the slab's highest atom under the layer alone. Atoms count as bonded within 1.22 times the sum of their covalent radii plus 0.1 Å, and hollows of different stacking aren't told apart. Wavenumbers are with the slab held still, so by the reduced mass the stretch of a bond to one of its atoms is too low, by up to about half where that atom is much the lighter. The layer is held still too, so the stretch of a heavy atom's bond to one of its light atoms can be several times too low. The layer's copies are spectators, and whatever the equation names is added to them. Every structure has that same count, which stay whole on the slab but are arranged anew, and its energy is taken against the layer alone, as its own search arranged it, which needn't be the lowest way. What is added can squeeze the spectators into the rest of a small cell, which can cost more than on a wide face at this coverage. Only a metal atom that is added, bare or in a complex, may bond to spectators, and not if one of its ligands is their like. Any other bond to one counts as another species, and so as another step. Whether such a layer would form, or last at a process's temperature, isn't tested here. Each reactant and product is at its lowest found, in a cell of its own with the whole layer.", "the_layer_alone_in_rev-vdW-DF2": {"copies_by_their_bonds": {"C to 3 Ru": 7, "C to 1 Ru": 3}}, "search": "The learned potential PET-MAD began 18 scans and 40 guesses with the bonds half made, tried tops in 112 further arrangements of the spectators, and refined the lowest. DFT tried 3 of its lowest paths, and a lower one may exist. Moves between sites, of the spectators too, are taken to be faster than the step.", "known_errors": ["Against 15 barriers of small molecules on Ru, Rh, Ir and NiAl, derived from measurements (three are those of functionals that match molecular beams, one of them RPBE), the mean absolute error was 0.41 eV (46% of the mean size) in rev-vdW-DF2, 0.50 (55%) in r²SCAN+rVV10, 0.35 (39%) in optB88-vdW and 0.16 (18%) in RPBE. On average rev-vdW-DF2 put the 7 from the gas 0.56 eV (77%) too low, the 5 splittings on the surface 0.29 eV (31%) too low and the 3 recombinations 0.28 eV (22%) too high. In rev-vdW-DF2, 29 differences between them of over 0.2 eV (0.87 on average) were 58% off, and 86% had the right sign. So rev-vdW-DF2 missed our pass mark (0.2 eV and 25%, with differences under 50% off and 85% right in sign). RPBE met it. Trends between faces are barely tested. No measured case had a halogen, a precursor or a large ligand, or was on Mo or a silicide.", "That check is of clean faces. Among spectators only two values were checked, water's binding among O on Ru and CO's barrier to burning among O on Rh (with 0.44 of a layer, against the measured 0.5), and the mean absolute error was 0.18 eV (20% of the mean size) in rev-vdW-DF2, 0.33 (37%) in r²SCAN+rVV10, 0.18 (21%) in optB88-vdW and 0.27 (30%) in RPBE. These are too few for a pass.", "A lower arrangement may exist. A fragment that is no step's reactant has seldom had such a start.", "Of 161 random states and tops on covered faces, a search twice as long from another seed found one lower by over 0.1 eV for 29 (18%), by 1.12 eV at most, and only a higher one for 25. It found one for 1 of the 2 that had none.", "In 14 random cases with no spin in the narrower cells, VASP's r²SCAN+rVV10 gave the saddles' heights over their two ends within 0.008 eV of this program's on average (1.0% of their mean size), and 0.04 eV at worst."], "outcome": "The top is a saddle that was converged on DFT's forces, with a negative curvature along its mode. DFT relaxations from its two sides gave the structures before and after it. Those could stop at 0.05 eV/Å, so either may be a shelf and no true minimum.", "top_above_the_reactants_eV": {"covered": {"rev-vdW-DF2": 1.09, "r²SCAN+rVV10": 1.17, "optB88-vdW": 0.98, "RPBE": 1.16, "range": "0.19 eV, 17% of their mean size (0.19 eV without RPBE)"}, "clean": {"rev-vdW-DF2": 0.34, "r²SCAN+rVV10": 0.44, "optB88-vdW": 0.3, "RPBE": 0.34}}, "top_above_the_free_molecule_eV": {"covered": {"rev-vdW-DF2": -0.45, "r²SCAN+rVV10": -0.6, "optB88-vdW": -0.45, "RPBE": 2.01, "range": "2.61 eV, 297% of their mean size (0.15 eV without RPBE)", "signs": "differ, but only by RPBE's"}, "clean": {"rev-vdW-DF2": -1.47, "r²SCAN+rVV10": -1.63, "optB88-vdW": -1.51, "RPBE": -0.15}}, "rise_of_the_top_from_the_clean_face_eV": {"rev-vdW-DF2": 1.02, "r²SCAN+rVV10": 1.02, "optB88-vdW": 1.06, "RPBE": 2.15, "range": "1.13 eV, 86% of their mean size (0.04 eV without RPBE)", "signs": "agree"}, "rates": {"about": "By transition-state theory, at kT/h over the highest in free energy of the top and the two sides, with no tunnelling, diffusion or count of equivalent paths. Where two fragments meet, a constant is per site, and is to be multiplied by both coverages. The adsorbate's atoms vibrate harmonically on a rigid slab, with imaginary modes and those under 50 cm⁻¹ raised to that, which understates the entropy of what is loosely bound. They leave out the layer's own vibrations and the entropy of its arrangements. The products apart have no energy here, so no rise to them is counted.", "°C": [200, 300, 400], "forward": {"rev-vdW-DF2_zero_point_change_to_the_top_eV": -0.13, "rev-vdW-DF2_prefactor_over_the_top_at_300_°C_per_s": "1.2e+13", "log10_rate_constant_per_s": {"rev-vdW-DF2": [2.8, 4.6, 6.0], "r²SCAN+rVV10": [2.0, 4.0, 5.4], "optB88-vdW": [3.9, 5.6, 6.8], "RPBE": [2.0, 4.0, 5.5], "range": [1.9, 1.6, 1.4], "range_without_RPBE": [1.9, 1.6, 1.4]}}, "from_the_gas": {"about": "Of an ideal gas that is trapped at every collision, and then either leaves or takes this step, on 15 sites a nm². It assumes a free way to where the path begins, which may be a ready hole in the layer, so the real chance may be orders of magnitude lower.", "collisions_per_site_and_s_at_10_Pa": [10000.0, 9500.0, 8700.0], "log10_chance_per_collision_if_the_way_in_is_free": {"rev-vdW-DF2": [-1.2, -1.9, -2.3], "r²SCAN+rVV10": [-0.1, -0.6, -1.2], "optB88-vdW": [-1.2, -1.9, -2.3], "RPBE": [-27.3, -23.5, -20.7], "range": [27.2, 22.9, 19.5], "range_without_RPBE": [1.1, 1.3, 1.1]}}}, "in_rev-vdW-DF2": {"apart": {"(CH3)2NNH2*": "N to 1 Ru (×2)", "NH2*": "N to 2 Ru"}, "along_the_path": {"before": {"eV_against_the_top_on_the_structures_mesh": -0.89, "parting_N5–N10_Å": 1.49, "bonded": "N to 1 Ru (×2)"}, "top": {"eV_against_the_top_on_the_structures_mesh": 0.0, "parting_N5–N10_Å": 2.33, "bonded": "N to 1 Ru (×2)"}, "after": {"eV_against_the_top_on_the_structures_mesh": -0.01, "parting_N5–N10_Å": 2.58, "bonded": "N to 1 Ru (×2)"}}, "at_the_top": {"bonds_to_the_slab_Å": {"N5–Ru(s)": [2.01], "N10–Ru(s)": [1.95]}, "own_bonds_Å": {"C1–N5": 1.46, "N5–C6": 1.46}, "bader_charge_e": -0.03, "bader_charges_e": {"C1": 0.31, "N5": -0.85, "C6": 0.3, "N10": -0.92}, "work_function_eV": {"the_layer_alone": 6.91, "with_it": 6.09}, "wavenumbers_cm-1": "154i 136 188 230 234 257 270 296 348 377 496 509 539 678 767 903 960 1025 1059 1127 1167 1366 1378 1387 1404 1411 1432 1490 2910 2924 2961 2986 3027 3119 3297 3458", "to_the_nearest_spectators_Å": ["H12–O(l) 1.99", "H4–O(l) 2.09", "H9–O(l) 2.14"], "structure_Å": "C1 0.00 0.00 2.86; H2 -0.85 -0.28 2.23; H3 -0.36 0.65 3.67; H4 0.41 -0.92 3.31; N5 1.04 0.65 2.09; C6 2.10 1.08 3.00; H7 2.83 1.71 2.50; H8 1.67 1.61 3.87; H9 2.62 0.18 3.38; N10 -0.01 2.73 1.93; H11 0.72 3.13 2.52; H12 -0.82 2.42 2.48; Ru(s) 1.23 0.58 0.08; Ru(s) -0.07 2.89 -0.01; O(l) -2.56 1.45 2.55; O(l) 1.36 -2.66 2.63; O(l) 3.96 -1.30 2.63"}}, "notes": ["In RPBE the reactant lies above the free molecule at this structure, so barriers and rates from that state mean little there."], "doubts": ["The barrier to getting through the layer from the gas has no estimate here, and may be what limits this step."], "run_times": ["a search for a fragment's layers with the learned potential PET-MAD (104 atoms): 2,716 s on 16 vCPUs (AMD EPYC).", "anneals by molecular dynamics, and relaxations with a learned potential, and not DFT (84 atoms): 67 s on one shared H100.", "relaxations with a learned potential, and not DFT (84 atoms): 2 s on one shared H100.", "rev-vdW-DF2 relaxation of a slab in our DFT code, 5 runs (84 atoms): 60 to 364 s each on 16 vCPUs (AMD EPYC, Intel Xeon).", "rev-vdW-DF2 single point on a slab in our DFT code, with a search for lower electronic states, 4 runs (84 to 96 atoms): 28 to 763 s each on 16 vCPUs (AMD EPYC, Intel Xeon).", "a search for a fragment's poses with the learned potential PET-MAD (76 atoms): 376 s on 16 vCPUs (AMD EPYC).", "a search for a step's saddles with the learned potential PET-MAD, 2 runs (76 to 96 atoms): 969 to 1,537 s each on 16 vCPUs (AMD EPYC, Intel Xeon).", "a search for a fragment's poses among spectators with the learned potential PET-MAD (96 atoms): 373 s on 16 vCPUs (Intel Xeon).", "rev-vdW-DF2 search for a saddle and its ends in our DFT code, with the learned potential PET-MAD choosing the steps (96 atoms): 796 s on 16 vCPUs (AMD EPYC).", "r²SCAN+rVV10 single point on a slab in our DFT code, with a search for lower electronic states, 2 runs (84 to 96 atoms): 187 to 264 s each on 16 vCPUs (AMD EPYC, Intel Xeon).", "optB88-vdW single point on a slab in our DFT code, with a search for lower electronic states, 2 runs (84 to 96 atoms): 79 to 328 s each on 16 vCPUs (AMD EPYC, Intel Xeon).", "RPBE single point on a slab in our DFT code, with a search for lower electronic states, 2 runs (84 to 96 atoms): 48 to 66 s each on 16 vCPUs (AMD EPYC).", "rev-vdW-DF2 force constants of an adsorbate by finite differences in our DFT code, 2 runs (96 atoms): 632 to 884 s each on 16 vCPUs (AMD EPYC, Intel Xeon)."]}